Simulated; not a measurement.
{"series": "Ions by the loss of I from SiCl₃₋ₙIₙ, in the gas", "what_changes": "the number of Cl ligands that I replaces, n", "about": "These values are gathered from the members' own records, and the series may have further members that aren't given here. A pair of members is compared in the methods that have both. The methods disagree on it if two put it in opposite orders, each by more than any stated margin, and it's otherwise too close to tell if one is within that margin. Signs are counted likewise. A percentage is null where the mean size is within the margin. Agreement between methods doesn't show that they're right.", "quantities": [{"quantity": "the threshold at 0 K of dissociative attachment, with the electron on what is lost, in eV", "methods_and_checks": ["A threshold is the least energy that an electron has to bring for the parts at rest, with no barrier or resonance calculated, and a negative one means that the step gives out energy. Single points in PySCF, in a triple-zeta basis with diffuse functions (quadruple zeta for CCSD(T)), on ωB97X-D3(BJ) structures, with a shared spin–orbit shift and, unless the value is vertical, zero-point energy. A member may never have been made. Each ion has the lowest form that any start reached. Other isomers weren't searched for, and may lie lower. Thresholds of attachment aren't checked against measurements."], "members": [{"member": "e⁻ + SiCl2I → SiCl2 + I⁻", "ωB97M-V": -1.75, "PBE0-D3(BJ)": -1.35, "r²SCAN-D4": -1.3, "B2GP-PLYP-D3(BJ)": -1.46, "CCSD(T)": -1.64}, {"member": "e⁻ + SiClI2 → SiClI + I⁻", "ωB97M-V": -1.63, "PBE0-D3(BJ)": -1.26, "r²SCAN-D4": -1.24, "B2GP-PLYP-D3(BJ)": -1.36, "CCSD(T)": -1.55}, {"member": "e⁻ + SiI3 → SiI2 + I⁻", "ωB97M-V": -1.54, "PBE0-D3(BJ)": -1.2, "r²SCAN-D4": -1.2, "B2GP-PLYP-D3(BJ)": -1.29, "CCSD(T)": -1.48}], "agreement": {"margin": 0.05, "all methods": {"on_each_member's_sign": {"agree": 3, "disagree": 0}, "on_each_pair's_order": {"agree": 2, "disagree": 0, "too_close_to_tell": 1}}, "PBE0-D3(BJ) against ωB97M-V": {"on_each_member's_sign": {"agree": 3, "disagree": 0}, "on_each_pair's_order": {"agree": 3, "disagree": 0}, "mean_difference": 0.37, "mean_absolute_difference_as_percent_of_the_mean_size": 22.6, "mean_absolute_difference_in_changes_between_members_as_percent_of_their_mean_size": 28.6}, "r²SCAN-D4 against ωB97M-V": {"on_each_member's_sign": {"agree": 3, "disagree": 0}, "on_each_pair's_order": {"agree": 2, "disagree": 0, "too_close_to_tell": 1}, "mean_difference": 0.393, "mean_absolute_difference_as_percent_of_the_mean_size": 24.0, "mean_absolute_difference_in_changes_between_members_as_percent_of_their_mean_size": 52.4}, "B2GP-PLYP-D3(BJ) against ωB97M-V": {"on_each_member's_sign": {"agree": 3, "disagree": 0}, "on_each_pair's_order": {"agree": 3, "disagree": 0}, "mean_difference": 0.27, "mean_absolute_difference_as_percent_of_the_mean_size": 16.5, "mean_absolute_difference_in_changes_between_members_as_percent_of_their_mean_size": 19.0}, "CCSD(T) against ωB97M-V": {"on_each_member's_sign": {"agree": 3, "disagree": 0}, "on_each_pair's_order": {"agree": 3, "disagree": 0}, "mean_difference": 0.0833, "mean_absolute_difference_as_percent_of_the_mean_size": 5.1, "mean_absolute_difference_in_changes_between_members_as_percent_of_their_mean_size": 23.8}}}, {"quantity": "the threshold at 0 K of dissociative ionisation, in eV", "methods_and_checks": ["A threshold is the least energy that an electron has to bring for the parts at rest, with no barrier or resonance calculated, and a negative one means that the step gives out energy. Single points in PySCF, in a triple-zeta basis with diffuse functions (quadruple zeta for CCSD(T)), on ωB97X-D3(BJ) structures, with a shared spin–orbit shift and, unless the value is vertical, zero-point energy. A member may never have been made. Each ion has the lowest form that any start reached. Other isomers weren't searched for, and may lie lower. The check that follows covers only the members that are marked as within it. On 16 measured thresholds of dissociative ionisation (of halomethanes, three hydrides and three carbonyls), ωB97M-V is off by a mean of 0.25 eV (2.1%), which passes the limit of 3% that was set beforehand, as do its trends."], "members": [{"member": "e⁻ + SiCl2I → SiCl2⁺ + I + 2 e⁻", "ωB97M-V": 10.8, "PBE0-D3(BJ)": 11.08, "r²SCAN-D4": 11.03, "B2GP-PLYP-D3(BJ)": 10.95, "CCSD(T)": 10.92}, {"member": "e⁻ + SiClI2 → SiClI⁺ + I + 2 e⁻", "ωB97M-V": 10.42, "PBE0-D3(BJ)": 10.66, "r²SCAN-D4": 10.61, "B2GP-PLYP-D3(BJ)": 10.53, "CCSD(T)": 10.48}, {"member": "e⁻ + SiI3 → SiI2⁺ + I + 2 e⁻", "ωB97M-V": 10.14, "PBE0-D3(BJ)": 10.34, "r²SCAN-D4": 10.27, "B2GP-PLYP-D3(BJ)": 10.21, "CCSD(T)": 10.14}], "agreement": {"margin": 0.05, "all methods": {"on_each_member's_sign": {"agree": 3, "disagree": 0}, "on_each_pair's_order": {"agree": 3, "disagree": 0}}, "PBE0-D3(BJ) against ωB97M-V": {"on_each_member's_sign": {"agree": 3, "disagree": 0}, "on_each_pair's_order": {"agree": 3, "disagree": 0}, "mean_difference": 0.24, "mean_absolute_difference_as_percent_of_the_mean_size": 2.3, "mean_absolute_difference_in_changes_between_members_as_percent_of_their_mean_size": 12.1}, "r²SCAN-D4 against ωB97M-V": {"on_each_member's_sign": {"agree": 3, "disagree": 0}, "on_each_pair's_order": {"agree": 3, "disagree": 0}, "mean_difference": 0.183, "mean_absolute_difference_as_percent_of_the_mean_size": 1.8, "mean_absolute_difference_in_changes_between_members_as_percent_of_their_mean_size": 15.2}, "B2GP-PLYP-D3(BJ) against ωB97M-V": {"on_each_member's_sign": {"agree": 3, "disagree": 0}, "on_each_pair's_order": {"agree": 3, "disagree": 0}, "mean_difference": 0.11, "mean_absolute_difference_as_percent_of_the_mean_size": 1.1, "mean_absolute_difference_in_changes_between_members_as_percent_of_their_mean_size": 12.1}, "CCSD(T) against ωB97M-V": {"on_each_member's_sign": {"agree": 3, "disagree": 0}, "on_each_pair's_order": {"agree": 3, "disagree": 0}, "mean_difference": 0.06, "mean_absolute_difference_as_percent_of_the_mean_size": 0.6, "mean_absolute_difference_in_changes_between_members_as_percent_of_their_mean_size": 18.2}}}, {"quantity": "the threshold at 0 K of dissociative attachment, with the electron on what remains, in eV", "methods_and_checks": ["A threshold is the least energy that an electron has to bring for the parts at rest, with no barrier or resonance calculated, and a negative one means that the step gives out energy. Single points in PySCF, in a triple-zeta basis with diffuse functions (quadruple zeta for CCSD(T)), on ωB97X-D3(BJ) structures, with a shared spin–orbit shift and, unless the value is vertical, zero-point energy. A member may never have been made. Each ion has the lowest form that any start reached. Other isomers weren't searched for, and may lie lower. Thresholds of attachment aren't checked against measurements."], "members": [{"member": "e⁻ + SiCl2I → SiCl2⁻ + I", "ωB97M-V": 0.1, "PBE0-D3(BJ)": 0.32, "r²SCAN-D4": 0.36, "B2GP-PLYP-D3(BJ)": 0.28, "CCSD(T)": 0.14}, {"member": "e⁻ + SiClI2 → SiClI⁻ + I", "ωB97M-V": -0.14, "PBE0-D3(BJ)": 0.09, "r²SCAN-D4": 0.11, "B2GP-PLYP-D3(BJ)": 0.06, "CCSD(T)": -0.12}, {"member": "e⁻ + SiI3 → SiI2⁻ + I", "ωB97M-V": -0.33, "PBE0-D3(BJ)": -0.09, "r²SCAN-D4": -0.1, "B2GP-PLYP-D3(BJ)": -0.11, "CCSD(T)": -0.32}], "agreement": {"margin": 0.05, "all methods": {"on_each_member's_sign": {"agree": 2, "disagree": 1}, "on_each_pair's_order": {"agree": 3, "disagree": 0}}, "PBE0-D3(BJ) against ωB97M-V": {"on_each_member's_sign": {"agree": 2, "disagree": 1}, "on_each_pair's_order": {"agree": 3, "disagree": 0}, "mean_difference": 0.23, "mean_absolute_difference_as_percent_of_the_mean_size": 121.1, "mean_absolute_difference_in_changes_between_members_as_percent_of_their_mean_size": 4.7}, "r²SCAN-D4 against ωB97M-V": {"on_each_member's_sign": {"agree": 2, "disagree": 1}, "on_each_pair's_order": {"agree": 3, "disagree": 0}, "mean_difference": 0.247, "mean_absolute_difference_as_percent_of_the_mean_size": 129.8, "mean_absolute_difference_in_changes_between_members_as_percent_of_their_mean_size": 7.0}, "B2GP-PLYP-D3(BJ) against ωB97M-V": {"on_each_member's_sign": {"agree": 2, "disagree": 1}, "on_each_pair's_order": {"agree": 3, "disagree": 0}, "mean_difference": 0.2, "mean_absolute_difference_as_percent_of_the_mean_size": 105.3, "mean_absolute_difference_in_changes_between_members_as_percent_of_their_mean_size": 9.3}, "CCSD(T) against ωB97M-V": {"on_each_member's_sign": {"agree": 3, "disagree": 0}, "on_each_pair's_order": {"agree": 3, "disagree": 0}, "mean_difference": 0.0233, "mean_absolute_difference_as_percent_of_the_mean_size": 12.3, "mean_absolute_difference_in_changes_between_members_as_percent_of_their_mean_size": 7.0}}}]}